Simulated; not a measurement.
{"formula": "Hf2Ta2Pd", "space_group": "I4/mmm", "property": "electric field gradients and quadrupole couplings", "method": {"name": "r²SCAN", "program": "our DFT code", "known_error": "In our tests on 74 crystals, 83 quadrupole couplings of various elements lay typically 10% from the measured ones, and within 25% four times in five, though small ones can be far off."}, "notes": ["The gradients are for atoms at rest. Vzz is the tensor's principal value of largest size. A coupling is the size of eQVzz/h, for the isotope's tabulated quadrupole moment Q (Stone, IAEA, INDC(NDS)-0833, 2021).", "Spin–orbit coupling is left out, which can move the gradients at and beside Hf and Ta. In our tests it moved some heavy elements' by next to nothing, and Bi's in Bi₂Se₃ by over half.", "The gradient at Pd is what is left of large parts that cancel. In our repeats of gradients over 0.3 × 10²¹ V/m² that passed our other checks, our DFT code's and VASP's sizes differed by over a quarter at 3 of 36 sites of Pd and 12 of 55 of Pt."], "caution": "Some of these results are doubtful; see the notes after them.", "values": {"sites": {"Hf": {"Vzz_1e21_V_per_m2": 2.9, "asymmetry": 0.0, "Vzz_axis": "along c", "isotope": "177Hf", "quadrupole_coupling_size_MHz": 236, "highest_NQR_line_MHz": 50.7}, "Ta": {"Vzz_1e21_V_per_m2": 18.2, "asymmetry": 0.0, "isotope": "181Ta", "quadrupole_coupling_size_MHz": 1396, "highest_NQR_line_MHz": 299}, "Pd": {"Vzz_1e21_V_per_m2": -9.46, "asymmetry": 0.0, "isotope": "105Pd", "quadrupole_coupling_size_MHz": 151, "highest_NQR_line_MHz": 45.3}}}, "structure": {"cell": {"a": 3.344, "c": 16.674}, "sites": [["Hf", "4e", 0, 0, 0.4005], ["Ta", "4e", 0, 0, 0.2045], ["Pd", "2a", 0, 0, 0]], "relaxed_in": "r²SCAN", "starting_structure": "a calculated one from the Alexandria database"}, "ground_state": {"method": "r²SCAN", "program": "our DFT code", "energy_above_hull_meV_per_atom": 25, "magnetic_order": "none"}, "notes_on_the_results": {"notes": ["At Ta and Pd, a coarser mesh of k-points may change the gradient by up to a quarter, or by 0.04 × 10²¹ V/m² where it is small."]}, "run_times": {"this_property": ["Our DFT code, r²SCAN single point with electric field gradients, 2 runs (5 atoms): 24 s (2,048 k-points) and 34 s (4,608 k-points) on 4 vCPUs (AMD EPYC)."]}}